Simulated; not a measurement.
{"formula": "AuGe4Te5", "space_group": "I4/mmm", "property": "Bader charges", "method": {"name": "r²SCAN+rVV10, with Bader's analysis of the density", "program": "our DFT code", "known_error": "In our tests on over 100 crystals, our DFT code's and VASP's mean charges of an element differed by 0.01 e in the median, and by about 0.3 e at most, in perchlorates, where our DFT code's match a calculation with all the electrons."}, "notes": ["Sites are numbered by element in the order of the structure's list, and are given only where an element's atoms differ by 0.05 e or more.", "A Bader charge is not an oxidation state: in a salt it's usually smaller, and in an alloy it also counts how the atoms share the space.", "Our own script averages the atoms' charges, and gives any maximum of the density on a bond between two like atoms of a non-metal or metalloid to those atoms.", "Electrons between the atoms, as in an electride, count as an atom's unless the density has a maximum there.", "The values leave out spin–orbit coupling."], "values": {"mean_charges_e": {"Au": -0.2, "Ge": 0.39, "Te": -0.28}, "charges_of_unlike_sites_e": {"Te1": -0.03, "Te2": -0.29, "Te3": -0.39}, "mean_basin_volumes_Å3": {"Au": 23.5, "Ge": 19.6, "Te": 30.3}}, "structure": {"cell": {"a": 4.145, "c": 29.461}, "sites": [["Au", "2a", 0, 0, 0], ["Ge", "4e", 0, 0, 0.1982], ["Ge", "4e", 0, 0, 0.4], ["Te", "2b", 0, 0, 0.5], ["Te", "4e", 0, 0, 0.0989], ["Te", "4e", 0, 0, 0.3001]], "relaxed_in": "r²SCAN+rVV10", "starting_structure": "a calculated one from the Alexandria database"}, "ground_state": {"method": "r²SCAN+rVV10", "program": "our DFT code", "energy_above_hull_meV_per_atom": 61, "magnetic_order": "none"}, "run_times": {"this_property": ["Our DFT code, r²SCAN+rVV10 single point with Bader charges (10 atoms, 400 k-points): 33 s on 4 vCPUs (AMD EPYC)."]}}